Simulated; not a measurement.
{"formula": "SrCa2Sn9", "space_group": "P4/mmm", "property": "core-level shift in X-ray photoemission", "of": {"line": "Sn 3d", "reference": "white tin, in space group 141"}, "method": {"name": "r²SCAN without spin–orbit coupling, with a core electron lifted to the Fermi level on one atom in a supercell of 48 atoms, and the valence electrons relaxed (ΔSCF). Our own script subtracts the reference crystal's result", "program": "VASP 6.6.1", "known_error": "In our tests on 43 lines of metals it missed the measured shifts by 0.3 eV on average, and Pd's and Pt's in intermetallics were about 0.6 too high."}, "notes": ["The sites of Sn are numbered as the structure lists them, and a value without a site is the mean over its atoms.", "A positive shift is a higher binding energy than the reference's. The initial-state part is from the level's depth in the ground state, and the screening part is positive where the hole is screened less well than in the reference. Satellites, vibrations and surfaces are left out.", "The level's depth is from the crystal's own cell, and the screening part from two runs of the supercell with the same settings, with the hole and without. There the hole's atom is a species of its own, and the others may have softer PAW files.", "The reference was calculated at its measured structure.", "The remaining notes are on the crystal's structure and ground state.", "r²SCAN puts grey tin, the reference for Sn, about 0.1 eV per atom too far below white tin, the metal (against the real difference in Mehl et al., arXiv:2010.07168). So a metal's formation energy can be about 0.1 eV too high for each Sn atom, as our fit to measured intermetallics also finds, with a wide scatter. That changes its energy above the hull only where elemental Sn is a competing phase."], "structure": {"cell": {"a": 4.785, "c": 14.274}, "sites": [["Sr", "1a", 0, 0, 0], ["Ca", "2g", 0, 0, 0.3357], ["Sn", "1c", 0.5, 0.5, 0], ["Sn", "2e", 0, 0.5, 0.5], ["Sn", "2h", 0.5, 0.5, 0.3356], ["Sn", "4i", 0, 0.5, 0.1719]], "relaxed_in": "r²SCAN", "starting_structure": "a calculated one from the Alexandria database"}, "values": {"binding_energy_from_the_fermi_level_eV": 484.88, "binding_energy_shift_eV": -0.02, "initial_state_part_eV": -0.05, "screening_part_eV": 0.03, "binding_energy_from_the_fermi_level_by_site_eV": {"Sn1": 484.81, "Sn2": 484.89, "Sn3": 484.92, "Sn4": 484.87}, "binding_energy_shift_by_site_eV": {"Sn1": -0.09, "Sn2": -0.01, "Sn3": 0.02, "Sn4": -0.03}, "initial_state_part_by_site_eV": {"Sn1": -0.1, "Sn2": -0.04, "Sn3": -0.03, "Sn4": -0.06}, "screening_part_by_site_eV": {"Sn1": 0.01, "Sn2": 0.03, "Sn3": 0.05, "Sn4": 0.03}, "counted_from": "the Fermi level", "reference_counted_from": "the Fermi level"}, "ground_state": {"method": "r²SCAN", "program": "our DFT code", "energy_above_hull_meV_per_atom": 65, "magnetic_order": "none"}, "run_times": {"this_property": ["VASP, r²SCAN ground state with its core levels, 2 runs: 51 s (2 atoms, 4,320 k-points) and 5.2 min (12 atoms, 288 k-points) on 16 vCPUs (AMD EPYC).", "VASP, r²SCAN ΔSCF core-level binding energy from a ground state and a core-hole run, 5 runs: from 2.8 min (32 atoms, 3×3×3 k-mesh) to 11 min (48 atoms, 36 k-points) on 16 vCPUs (AMD EPYC), summing to 40 min.", "Together these used 12 vCPU-hours.", "Its runs, timed or not, include those on its reference."]}}